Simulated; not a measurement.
{"formula": "CrCoGe", "space_group": "P6_3/mmc", "property": "dilute substitutional solute", "of": {"solute": "Zr"}, "method": {"name": "r²SCAN supercell, relaxed in a fixed cell and corrected for its strain", "program": "dft", "known_error": "In pure non-magnetic metals, plain r²SCAN missed 22 measured heats of solution by 0.13 eV on average and up to 0.5, 32 changes of volume by 0.6 Å³ and up to 3.8, with transition metals' the worst, and 18 bindings with a vacancy by 0.07 eV and up to 0.2, and all three heats at saturation were 0.3 to 0.7 eV too high; no compound was checked; no magnet was checked in this functional."}, "notes": ["One atom of Zr took the place of one of Cr or Ge or Co in an antiferromagnetic supercell of 72 atoms that repeats every 9.7 Å, and the atoms were relaxed in the fixed cell. Each of three unlike sites was calculated.", "The remaining notes are on the crystal's structure and ground state.", "A real form can lie above another if it is made at high pressure or temperature. DFT can also misrank two forms, as r²SCAN puts rutile above anatase, and hcp Co above bcc.", "r²SCAN puts the magnetic metals Cr, Fe and Co too low in energy beside many of their compounds, so one that has been made can seem unstable, most of all where that element is among its competing phases.", "r²SCAN can give a metal moments that are too large, or that the real one lacks, and can choose the wrong order.", "r²SCAN's large moments on Cr made several metals' volumes over 5% too large in our tests."], "structure": {"cell": {"a": 4.096, "c": 5.154}, "sites": [["Cr", "2a", 0, 0, 0], ["Co", "2c", "1/3", "2/3", 0.25], ["Ge", "2d", "1/3", "2/3", 0.75]], "relaxed_in": "r²SCAN", "starting_structure": "a measured one from the Crystallography Open Database"}, "values": {"heat_of_solution_from_its_element_eV": null, "heat_of_solution_at_saturation_eV": null, "change_of_volume_Å3_per_solute_atom": null}, "ground_state": {"method": "r²SCAN", "program": "dft", "energy_above_hull_meV_per_atom": 41, "magnetic_order": "antiferromagnetic"}, "notes_on_the_results": {"notes": ["With the Zr on Cr, a check fails. The crystal itself has a lower form, into which the defect lets it relax. With the atom put back, the supercell of 72 atoms relaxes to 16 meV per atom under the crystal, or 1.12 eV in all. There Co has moved furthest, by 0.35 Å, and to within 0.1 Å the space group is R-3. It changes the moments of atoms over 5.2 Å away by up to 0.9 μB, so the supercell has left the crystal's magnetic state. So the numbers below are only as calculated, and none counts as a value.", "Its heat of solution on Cr is −0.65 eV, counted from ω-Zr (space group P6/mmm, lower in r²SCAN than its usual form), so dissolving it gives off heat. That is for the growth of the host that favours the solute most, with a chemical potential, counted from the element at 0 K, of −0.04 eV for Cr, in equilibrium with solid CoGe (structure by analogy). The heat would be 0.43 eV on Ge and 0.91 eV on Co, in the growth that favours each. So those differences needn't be site preferences. The Zr prefers the site of Cr to that of Ge by 1.19 eV where the host is grown poorest in Cr, the site of Cr to that of Ge by 1.04 eV where it is poorest in Ge, and the site of Cr to that of Ge by 1.17 eV where it is poorest in Co. At saturation the heat on Cr is 1.24 eV, with chemical potentials, counted from the elements at 0 K, of −1.84 eV for Zr and 0.00 eV for Cr, in equilibrium with elemental Cr, solid Cr₅Ge₃ from the Materials Project and solid Zr₄Co₇Ge₆ from the Materials Project. The higher the heat at saturation, the less dissolves.", "With the Zr on Cr, relaxing moves the nearest atoms: 2 Cr by 0.14 Å outwards; 6 Co by 0.04 Å outwards; 6 Ge by 0.07 Å outwards. The Zr stays on the site, and as nearest neighbours has 2 Cr at 2.71 Å, 6 Co at 2.74 Å and 6 Ge at 2.76 Å. By the cell's stress and the host's bulk modulus, each atom of Zr would swell the crystal by 8.0 Å³, or 64% of a mean atom's volume. For the fixed cell's strain, 0.02 eV has been taken off its energy there. For a large misfit, larger cells changed the heats by up to 0.2 eV in our three tests, and may change them by more. The solute is set against the supercell relaxed without it, which lies 1.12 eV under the undistorted crystal. The Zr itself has next to no moment. The cell has a net moment of 0.71 μB.", "With the Zr on Ge, a check fails. The crystal itself has a lower form, into which the defect lets it relax. With the atom put back, the supercell of 72 atoms relaxes to 25 meV per atom under the crystal, or 1.78 eV in all. There Co has moved furthest, by 0.38 Å, and to within 0.1 Å the space group is R3. It changes the moments of atoms over 5.2 Å away by up to 1.2 μB, so the supercell has left the crystal's magnetic state. With the Zr on Co, a check fails. The crystal itself has a lower form, into which the defect lets it relax. With the atom put back, the supercell of 72 atoms relaxes to 17 meV per atom under the crystal, or 1.21 eV in all. There Co has moved furthest, by 0.39 Å, and to within 0.1 Å the space group is R3. It changes the moments of atoms over 5.2 Å away by up to 1.1 μB, so the supercell has left the crystal's magnetic state. That bears only on a much dearer site's figure.", "No site between the atoms was calculated. Each cell was relaxed again after the Zr had been pushed 0.3 Å off its place, so that no symmetry could hold it. That lowered the cell's energy by 0.56 eV for the lone Zr on Ge and 0.24 eV for the lone Zr on Co, and the results above are for those forms. A lower form may still have been missed. Zero-point motion and the entropy of vibrations are left out.", "The remaining notes are on the crystal's structure and ground state.", "The crystal lies 41 meV per atom above another structure of this formula, one built by analogy in space group Pnma."]}, "run_times": {"this_property": ["Choice of a supercell: 2 s on 16 vCPUs (AMD EPYC).", "r²SCAN single point, 23 runs (spin-polarised): from 28 s (6 atoms, 1,920 k-points) to 13 min (72 atoms, 160 k-points) on 16 vCPUs, summing to 1.8 h.", "r²SCAN relaxation in a fixed cell, 11 runs (72 atoms, 3×3×3 k-mesh, spin-polarised): from 86 s (5 steps) to 23 min (13 steps) on 16 vCPUs, summing to 1.7 h.", "Together these used 55 vCPU-hours.", "Its runs, timed or not, include those on the perfect crystal, but not any shared ones behind its elements' energies and its competing phases."]}}